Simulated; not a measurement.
{"formula": "LiFe4CrO8", "space_group": "C2/m", "property": "effective masses", "method": {"name": "r²SCAN+U without spin–orbit coupling or phonons, as the bare bands' conductivity masses, averaged over each edge's carriers at 300 K", "program": "The DFT code and BoltzTraP2 26.3.1"}, "notes": ["A carrier's mass is the harmonic mean over directions.", "The distance to the next band is the least at one k-point, among the states within 0.1 eV of the edge.", "A density-of-states mass is that of one band with both spins which would hold as many carriers.", "The moments are held in their order, which a real crystal may have lost at 300 K. Another order, even of nearly the same energy, can halve or double a heavy mass.", "These masses can depend strongly on the U, and with the same U two codes differed by a quarter in one of our tests. Real carriers in such a crystal may hop as small polarons, which are left out.", "The remaining notes are on the crystal's structure and ground state.", "In our tests on oxides, the gap in r²SCAN with a U missed measured ones by 0.5 eV on average, and was about as often too wide as too narrow.", "r²SCAN+U can choose the wrong magnetic order, or give one to a crystal that really has none."], "caution": "Some of these results are doubtful; see the notes after them.", "structure": {"cell": {"a": 10.091, "b": 5.9, "c": 5.881, "beta": 124.89}, "sites": [["Li", "2a", 0, 0, 0], ["Fe", "4e", 0.25, 0.25, 0], ["Fe", "4i", 0.3774, 0, 0.6144], ["Cr", "2c", 0, 0, 0.5], ["O", "4i", 0.2424, 0, 0.7506], ["O", "4i", 0.2482, 0, 0.2278], ["O", "8j", 0.009, 0.2382, 0.7465]], "relaxed_in": "r²SCAN+U (U = 2.5 eV on Fe and 1 eV on Cr)", "starting_structure": "a calculated one from the Materials Project"}, "values": {"electron_mass_mₑ": 2.4, "electron_masses_by_direction_mₑ": {"along b": 1.1, "at 3° from c": 3.4, "at 3° from the normal to the bc plane": 17}, "electron_density_of_states_mass_mₑ": 2.0, "effective_density_of_conduction_states_at_300_K_per_cm3": 7.2e+19, "conduction_bottom_at": "Γ", "distance_to_the_next_conduction_band_of_its_spin_eV": 0.21, "distance_to_the_conduction_bottom_of_the_other_spin_eV": 0.57, "hole_mass_mₑ": 4.3, "hole_masses_by_direction_mₑ": {"along b": 2.9, "at 10° from the normal to the bc plane": 4.0, "at 10° from c": 9.3}, "hole_density_of_states_mass_mₑ": 3.8, "effective_density_of_valence_states_at_300_K_per_cm3": 1.9e+20, "valence_top_at": "Γ", "distance_to_the_next_valence_band_of_its_spin_eV": 0.1, "distance_to_the_valence_top_of_the_other_spin_eV": 0.61}, "ground_state": {"method": "r²SCAN+U", "program": "dft", "energy_above_hull_meV_per_atom": 13, "magnetic_order": "ferrimagnetic"}, "notes_on_the_results": {"on_the_method": {"known_error": "We have no test on magnets or on bands as narrow as its holes', whose masses depend strongly on the functional and the U, and whose real carriers often hop as small polarons."}}, "run_times": {"this_property": ["r²SCAN+U single point with band energies, 5 runs (14 atoms, 300 k-points, spin-polarised): from 24 s (bands at 100 k-points) to 38 s (bands at 289 k-points) on 16 vCPUs (Intel Xeon), summing to 2.6 min.", "BoltzTraP2, band interpolation and Boltzmann transport (14 atoms, 5 bands, 622 irreducible k-points): 7 s on 4 vCPUs (AMD EPYC).", "Together these used 43 vCPU-minutes."]}}